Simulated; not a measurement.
{"formula": "C5H5AgO4", "space_group": "P2_1", "property": "band gap", "method": {"name": "HSE06, without phonons or spin–orbit coupling, but for the values that name the coupling", "program": "dft", "known_error": "In our tests on crystals other than halides to which it gave 4 to 6 eV, HSE06 missed 14 measured band gaps by 0.4 eV on average, nearly always too narrow, and 28 edges of absorption by as much, either way."}, "notes": ["HSE06's band edges were sought on its k-mesh, at points where the ground state's bands lie at or near their edges, and where its own levels pointed to a narrower gap. So a place that symmetry doesn't fix is usually taken from those bands, and is only rough.", "Coordinates of k are in the reciprocal axes of the conventional cell."], "structure": {"cell": {"a": 9.316, "b": 5.282, "c": 12.572, "beta": 108.27}, "sites": [["Ag", "2a", 0.1643, 0, 0.2772], ["Ag", "2a", 0.3215, 0.5562, 0.2958], ["H", "2a", 0.0748, 0.269, 0.6437], ["H", "2a", 0.1095, 0.0219, 0.0543], ["H", "2a", 0.1423, 0.6879, 0.8901], ["H", "2a", 0.1607, 0.7022, 0.6624], ["H", "2a", 0.2599, 0.1507, 0.6739], ["H", "2a", 0.261, 0.37, 0.0236], ["H", "2a", 0.265, 0.8106, 0.081], ["H", "2a", 0.3284, 0.568, 0.7546], ["H", "2a", 0.3371, 0.8224, 0.5627], ["H", "2a", 0.412, 0.1911, 0.111], ["C", "2a", 0.0176, 0.0354, 0.8395], ["C", "2a", 0.1599, 0.8907, 0.9046], ["C", "2a", 0.1672, 0.2978, 0.5097], ["C", "2a", 0.1838, 0.3033, 0.6319], ["C", "2a", 0.2069, 0.9678, 0.0289], ["C", "2a", 0.2504, 0.5643, 0.6696], ["C", "2a", 0.3166, 0.1852, 0.0342], ["C", "2a", 0.3297, 0.623, 0.5821], ["C", "2a", 0.3713, 0.1404, 0.935], ["C", "2a", 0.485, 0.4995, 0.6194], ["O", "2a", 0.0334, 0.2616, 0.8161], ["O", "2a", 0.1056, 0.4149, 0.1803], ["O", "2a", 0.1018, 0.1414, 0.4407], ["O", "2a", 0.2357, 0.4992, 0.4811], ["O", "2a", 0.284, 0.9637, 0.8665], ["O", "2a", 0.409, 0.1279, 0.3162], ["O", "2a", 0.474, 0.2391, 0.9114], ["O", "2a", 0.4927, 0.273, 0.5914]], "relaxed_in": "r²SCAN+rVV10", "starting_structure": "a measured one from the Crystallography Open Database"}, "values": {"band_gap_eV": 4.81, "gap_type": "indirect", "valence_top_at": "zone-boundary point k = (0, 0.5, 0)", "conduction_bottom_at": "Γ", "least_direct_gap_eV": 4.99, "least_direct_gap_at": "near k = (0.04, 0.41, −0.49)", "band_gap_with_spin_orbit_eV": 4.79}, "ground_state": {"method": "r²SCAN+rVV10", "program": "dft", "energy_above_hull_meV_per_atom": 205, "band_gap_eV": 3.51, "magnetic_order": "none"}, "notes_on_the_results": {"notes": ["The gap with spin–orbit coupling is HSE06's, less the 0.02 eV that the coupling takes from the gap in r²SCAN on this structure.", "The remaining notes are on the crystal's structure and ground state.", "Its volume ends 7% smaller than in the measured structure from which it began. The calculation leaves out thermal and zero-point expansion."]}, "run_times": {"this_property": ["HSE06 single point with band energies (60 atoms, 12 k-points, bands at 7 k-points): 69 s on 16 vCPUs (AMD EPYC).", "r²SCAN single point, 2 runs (60 atoms): 11 s (18 k-points) and 28 s (72 k-points) on 16 vCPUs (AMD EPYC).", "r²SCAN single point with band energies, 2 runs (60 atoms, 18 k-points): 23 s (bands at 25 k-points) and 40 s (bands at 55 k-points) on 16 vCPUs (AMD EPYC).", "r²SCAN+SOC single point with band energies (60 atoms, 18 k-points, with a search for the band edges over many further k-points): 3.0 min on 16 vCPUs (AMD EPYC).", "Together these used 93 vCPU-minutes.", "Of these, the runs added for a study of the band edges with spin–orbit coupling (methods run: r²SCAN, r²SCAN+SOC) used 75 vCPU-minutes.", "A calculation may also rest on runs that weren't added for it."]}}